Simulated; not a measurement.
{"formula": "Sr5Al5Si", "space_group": "P-6m2", "property": "orbital make-up of the electronic states", "method": {"name": "r²SCAN, with Löwdin's projections of the states", "program": "our DFT code", "known_error": "In our tests on 61 crystals, our DFT code and VASP agreed within 0.05 eV on a centre and 1 point on a share nine times in ten, but another choice of orbitals often changes a share by 10 to 60% of itself, and typically moves a centre by 0.1 eV, or by 0.3 for an early metal's d and 0.7 for a metal's p."}, "notes": ["Our DFT code projects the states on free atoms' orbitals, made orthogonal by Löwdin's method, and our own script averages over energy, so counts and shares are approximate.", "A shell's centre is the mean energy of the middle 80% of its filled states, over all its element's atoms, and its marks are the means around their 10% and 90% points. Its count includes its share of the bonds, so a formally empty shell has one too.", "Energies are from the Fermi level, and states are counted down to −17 eV. A shell may have gaps between its marks, so its centre is a mean and needn't be a level. Weight in a distant band can pull a mark far out, and the centre too.", "Densities of states are of both spins, and are converged to about 5%, except beside narrow peaks and in dips. Those at the Fermi level are averaged over about 0.1 eV, so beside a steep edge they take in its tail.", "The rest of the states lies in shells that aren't named, such as most elements' outer s, or in no orbital, as between the atoms. Most metals' empty p shells aren't projected on, so their neighbours' counts and shares take in part of that weight.", "The empty d shell of Sr is projected on for the shares, and not for the counts.", "The d shell of Sr is wide enough to take in part of the neighbours' states, so its weight at the Fermi level can be too high."], "structure": {"cell": {"a": 5.753, "c": 10.718}, "sites": [["Sr", "1a", 0, 0, 0], ["Sr", "2h", "1/3", "2/3", 0.3197], ["Sr", "2i", "2/3", "1/3", 0.1906], ["Al", "2g", 0, 0, 0.3073], ["Al", "3k", 0.8277, 0.1723, 0.5], ["Si", "1c", "1/3", "2/3", 0]], "relaxed_in": "r²SCAN", "starting_structure": "a calculated one from the Alexandria database"}, "values": {"filled_shells": {"Al 3p": {"electrons_per_atom": 2.6, "centre_eV": -2.29, "lower_mark_eV": -6.0, "upper_mark_eV": -0.4}, "Si 3p": {"electrons_per_atom": 4.1, "centre_eV": -1.11, "lower_mark_eV": -1.9, "upper_mark_eV": -0.4}}, "states_at_the_fermi_level_per_eV_per_atom": 0.36, "mean_states_per_eV_per_atom_in_ranges_from_the_fermi_level": {"−1.5 to 0 eV": 0.66, "−0.3 to 0 eV": 0.43, "0 to 0.3 eV": 0.29, "0 to 1.5 eV": 0.43}, "shares_at_the_fermi_level_percent": {"Al 3p": 42, "Sr 4d": 38, "Si 3p": 11, "the rest": 9}, "states_at_the_fermi_level_per_eV_per_atom_of_its_element": {"Sr 4d": 0.31, "Al 3p": 0.33, "Si 3p": 0.43}}, "ground_state": {"method": "r²SCAN", "program": "our DFT code", "energy_above_hull_meV_per_atom": 33, "magnetic_order": "none"}, "notes_on_the_results": {"notes": ["Within 1.5 eV of the Fermi level the density of states, per eV and atom and averaged over about 0.1 eV, is highest (0.89) at −1.25 eV. It stays above half of that from −1.88 to −0.23 eV, which reaches beyond those 1.5 eV. Within 1.5 eV of the Fermi level it is lowest (0.099) at +0.45 eV."]}, "run_times": {"this_property": ["Our DFT code, r²SCAN single point with density of states, 2 runs (11 atoms, 196 k-points, 1,014-point k-mesh for the density of states): 20 s each on 16 vCPUs (AMD EPYC).", "Of these, the runs added for the analysis of the shells (methods run: r²SCAN) used 5.3 vCPU-minutes.", "Of these, the runs added for the analysis of the Fermi level (methods run: r²SCAN) used 5.3 vCPU-minutes.", "A calculation may also rest on runs that weren't added for it."]}}